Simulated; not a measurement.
{"formula": "V2O3", "space_group": "P1", "property": "Bader charges", "method": {"name": "r²SCAN+U (U = 1 eV on V), with Bader's analysis of the density", "program": "our DFT code", "known_error": "In our tests on over 100 crystals, our DFT code's and VASP's mean charges of an element differed by 0.01 e in the median, and by about 0.3 e at most, in perchlorates, where our DFT code's match a calculation with all the electrons."}, "notes": ["Sites are numbered by element in the order of the structure's list, and are given only where an element's atoms differ by 0.05 e or more.", "A Bader charge is not an oxidation state: in a salt it's usually smaller, and in an alloy it also counts how the atoms share the space.", "Our own script averages the atoms' charges, and gives any maximum of the density on a bond between two like atoms of a non-metal or metalloid to those atoms.", "The remaining notes are on the crystal's structure and ground state.", "In our tests on oxides, the gap in r²SCAN with a U missed measured ones by 0.5 eV on average, and was about as often too wide as too narrow.", "r²SCAN+U can choose the wrong magnetic order, or give one to a crystal that really has none.", "With a U, an order of the d orbitals can distort a crystal far more than it really does."], "caution": "The crystal's structure or ground state is in some doubt; see the notes after the results.", "values": {"mean_charges_e": {"V": 1.93, "O": -1.29}, "charges_of_unlike_sites_e": {"V1": 1.89, "V2": 1.95, "V3": 1.93, "V4": 1.95, "O1": -1.29, "O2": -1.23, "O3": -1.34, "O4": -1.34, "O5": -1.24, "O6": -1.28}, "mean_basin_volumes_Å3": {"V": 8.1, "O": 11.9}}, "structure": {"cell": {"a": 2.984, "b": 5.089, "c": 7.014, "alpha": 94.64, "beta": 102.21, "gamma": 90.37}, "sites": [["V", "1a", 0, 0, 0], ["V", "1a", 0.153, 0.4278, 0.324], ["V", "1a", 0.4472, 0.4882, 0.914], ["V", "1a", 0.7965, 0.9592, 0.5875], ["O", "1a", 0.0299, 0.6508, 0.0884], ["O", "1a", 0.2155, 0.1115, 0.4521], ["O", "1a", 0.4048, 0.8348, 0.8028], ["O", "1a", 0.5562, 0.2244, 0.1262], ["O", "1a", 0.7125, 0.6168, 0.4533], ["O", "1a", 0.8945, 0.2654, 0.8008]], "relaxed_in": "r²SCAN+U (U = 1 eV on V)", "starting_structure": "a calculated one from the Open Quantum Materials Database"}, "ground_state": {"method": "r²SCAN+U", "program": "our DFT code", "energy_above_hull_meV_per_atom": 60, "magnetic_order": "antiferromagnetic", "kind_of_order_is_decided_in_this_method": false}, "notes_on_the_results": {"notes": ["The remaining notes are on the crystal's structure and ground state.", "The crystal's structure is within 0.1 Å of space group Cm.", "The crystal's relaxation began in space group Cm with 10 atoms in the primitive cell, and didn't keep that symmetry.", "The crystal lies 60 meV per atom above another structure of this formula, a measured one (COD 1532125) in space group C2/c.", "The magnetic order is undecided, since the lowest states are too close to rank with confidence.", "In rougher runs, whose k-points may differ, another magnetic order lies level with the one that is given, and has a gap in r²SCAN+U that is about 0.4 eV narrower.", "Against the structure on which the magnetic orders were first compared, the lowest one's relaxation strains the crystal by up to 1.6% and shifts atoms by up to 0.06 Å."]}, "run_times": {"this_property": ["Our DFT code, r²SCAN+U single point with Bader charges (20 atoms, 192 k-points, spin-polarised): 89 s on 16 vCPUs (AMD EPYC)."]}}